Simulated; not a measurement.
{"film": "amorphous In–Zn oxide (In:Zn = 1:5)", "defect": "one H in an oxygen vacancy", "method": "Plane-wave PAW DFT in VASP 6.6.1, with the potentials In_d, Ga_d_GW, Zn, O and H, at 450 eV, in a periodic amorphous cell of about 72 metal atoms, made self-consistent at the one k-point (¼, ¼, ¼). Each run begins with a rough one in PBEsol, which in a charged cell gives a BRMIX warning, as it starts from neutral atoms. Every run is a single point at a structure that r²SCAN relaxed in our DFT code, in a cell that a learned potential had quenched. A defect's structure is a minimum from a search about one site. It needn't be the lowest there, nor its charge the stable one. The cell has one defect for about 100 O, and a uniform background cancels any charge. Its O are matched to the perfect film's by the least movement, which also names any vacant site, and a distance from the defect is from the nearest of that site and its H. r²SCAN and LAK are meta-GGAs, and HSE06 is a screened hybrid. A quadrupole coupling, as NMR sees it, is C_Q = eQV_zz/h, where V_zz is the largest principal value in size of the electric field gradient at the nucleus, with the atoms at rest and no spin. η is that tensor's asymmetry, from 0 to 1, and near 1 the sign of C_Q means little. Q is 2.85783 for ²H, −25.58 for ¹⁷O, 772 for ¹¹⁵In, 107 for ⁷¹Ga and 122 for ⁶⁷Zn, in mb (Pyykkö, Mol. Phys. 116, 1328, 2018), the last good to 8%. The cores are frozen, so their polarisation is left out. The atoms described are any H, any hydroxyl's O, the nearest metal to any H on metal and, where electrons are trapped, the nearby metal or pair of metals whose spheres gain most s electrons in r²SCAN. Beside an H, those must also match the metals that hold the electrons in our DFT code. If that leaves no O or no metal, the most changed one is added, which is that within 4 Å whose 1s level the defect moves most, up or down. In, Ga and Zn count as bonded to O within 2.65, 2.35 and 2.5 Å, and to H within 2.45, 2.2 and 2.25, and H to O within 1.3.", "film's_making": "The film is modelled by 6 cubic, periodic and stoichiometric cells of 150 atoms, with no surface and no hydrogen of their own. A learned potential cooled each from a melt, at 30 K/ps from 1,900 to 700 K, at no pressure. Most compositions were cooled more slowly, but those like this one then tend to crystallise. 2 more of this film's cells were dropped for beginning to crystallise. r²SCAN relaxed the cells to zero pressure, though a cube keeps a shear stress of about 1 GPa, and aged them: it put a vacancy (neutral, and +2) or a proton at each O, or a hydride beside each metal atom, relaxed, undid that and relaxed again, and kept any form that was over 0.04 eV lower with no O–O or metal–metal bond. A wider search can still find lower ones. A sputtered or ALD film isn't made so, and its structure may differ.", "known_errors": "Against PySCF's r²SCAN with all electrons in 11 small molecules, the gradients at In, Ga and Zn were on average 10 to 12% too small with the usual potentials, and 2 to 4% with semicore ones, which free the next s and p shells. With either they were about 4% too small at O, and 3% too large at H. In four cells of amorphous InGaZnO₄, semicore potentials raised In's by 10%, Ga's by 9% and Zn's by 4%. No value here is corrected for that. In five defects' cells with the usual potentials, a cutoff of 600 eV or four k-points moved an element's in r²SCAN by under 1% on average. No larger cell was tried, and no second code has repeated a film.", "lab_check": "Against seven measured couplings of Zn, Ga and O in crystalline oxides and hydroxides, r²SCAN's median miss was 20%, which misses our bar of 15%, LAK's 20% and HSE06's 18%. r²SCAN's were 20 to 26% too small at three Ga, 43% at the one Zn, and up to 17% too large at three O. With semicore potentials, which we tried afterwards, its median miss was 18%. We found none at In or H, or in a film.", "series": "Quadrupole couplings: single H atoms in oxygen vacancies in amorphous In–Zn oxide (In:Zn = 1:5)", "cell": {"name": "cell 1, site 131", "atoms_with_no_defect": "In12 Zn60 O78", "side_Å": 12.31, "film's_density_g/cm³": 5.92}, "charge": "−1", "hydrogen_is": "H on metal", "metals_about_the_vacant_site_in_the_perfect_film": "Zn4", "atoms_within_4_Å_of_the_defect_or_described_below,_by_their_numbers_in_this_cell,_xyz_in_Å": "the vacant site: -0.22 0.20 -0.33; H 149: 0.00 0.00 0.00; Zn 47: 1.38 0.95 0.17; Zn 32: -1.36 0.33 1.23; Zn 58: 0.71 -1.63 -0.95; O 83: -1.25 2.33 0.65; Zn 68: 0.78 1.43 -2.57; O 76: 1.03 -2.63 0.66; O 82: 2.90 -0.32 0.55; O 130: -2.31 -1.58 1.02; O 84: 1.94 2.16 -1.29; Zn 35: -1.43 -1.07 -2.92; O 80: -0.55 0.58 3.03; O 128: -0.92 -2.58 -1.68; Zn 61: -1.47 3.13 -1.12; O 119: 0.36 -0.12 -3.57; In 9: 2.19 -1.61 2.07; O 97: 2.14 2.11 1.63; O 113: -0.77 2.53 -2.79; Zn 15: -1.71 -3.12 0.00; O 85: -2.83 0.28 -2.81; Zn 26: 3.27 -1.36 -1.18; Zn 52: 1.62 -1.66 -3.21; O 93: -3.39 0.89 1.87", "about_this_form": ["A wider search in r²SCAN has since found a lower form at this site and charge.", "In r²SCAN this form's highest filled level lies over the conduction edge or within 0.3 eV of it, so in a larger cell the band may take its electrons.", "The perfect film here is a lower form of the cell, to which the search for this defect led.", "Its H is bonded as at charge +1, and metals nearby trap the two further electrons. Except in Ga-rich films with no In, such forms nearly always lie over their site's form at +1 in HSE06, even with the Fermi level at the conduction edge."], "nuclei": [{"nucleus": "²H of atom 149", "is": "an H on metal", "neighbours_(and_how_many_O_each_metal_has)": "Zn at 1.69 Å (3 O), Zn at 1.86 Å (4 O), Zn at 2.01 Å (2 O); nearest O at 2.72 and 2.90 Å", "C_Q_MHz": {"r²SCAN": -0.037, "LAK": -0.037, "HSE06": -0.038}, "η": {"r²SCAN": 0.92, "LAK": 0.92, "HSE06": 0.89}}, {"nucleus": "¹⁷O of atom 82", "is": "the most changed O within 4 Å", "neighbours_(and_how_many_O_each_metal_has)": "Zn at 1.99 Å (4 O), Zn at 2.01 Å (3 O), Zn at 2.05 Å (4 O), In at 2.12 Å (5 O)", "from_the_defect_Å": 2.96, "in_the_perfect_film": "Zn at 1.95 Å (4 O), Zn at 1.96 Å (4 O), Zn at 2.04 Å (4 O), In at 2.16 Å (5 O)", "moved_from_there_Å": 0.11, "in_the_perfect_film_in_r²SCAN": {"C_Q_MHz": -1.89, "η": 0.43}, "C_Q_MHz": {"r²SCAN": -0.97, "LAK": -0.9, "HSE06": -1.04}, "η": {"r²SCAN": 0.99, "LAK": 0.89, "HSE06": 0.97}}, {"nucleus": "⁶⁷Zn of atom 47", "is": "the nearest metal to an H on metal", "neighbours": "O at 1.98, 2.01 and 2.02 Å; H at 1.69 Å; nearest metal Zn at 2.79 Å", "from_the_defect_Å": 1.68, "in_the_perfect_film": "O at 1.94, 1.96, 1.98 and 2.00 Å; nearest metal Zn at 2.66 Å", "moved_from_there_Å": 0.15, "in_the_perfect_film_in_r²SCAN": {"C_Q_MHz": 17.7, "η": 0.78}, "C_Q_MHz": {"r²SCAN": 13.6, "LAK": 14.0, "HSE06": 14.1}, "η": {"r²SCAN": 0.34, "LAK": 0.38, "HSE06": 0.41}}, {"nucleus": "⁶⁷Zn of atom 58", "is": "a metal with a share of the trapped electrons", "neighbours": "O at 1.92 and 2.03 Å; H at 2.01 Å; nearest metal Zn at 2.44 Å", "from_the_defect_Å": 2.01, "in_the_perfect_film": "O at 1.93, 1.93, 2.00 and 2.09 Å; nearest metal Zn at 2.61 Å", "moved_from_there_Å": 1.46, "s_electrons_gained_in_r²SCAN": 0.13, "in_the_perfect_film_in_r²SCAN": {"C_Q_MHz": 17.5, "η": 0.19}, "C_Q_MHz": {"r²SCAN": 26.3, "LAK": 27.1, "HSE06": 27.6}, "η": {"r²SCAN": 0.7, "LAK": 0.74, "HSE06": 0.74}}, {"nucleus": "⁶⁷Zn of atom 52", "is": "a metal with a share of the trapped electrons", "neighbours": "O at 1.95, 1.99 and 2.02 Å; nearest metal Zn at 2.44 Å", "from_the_defect_Å": 3.89, "in_the_perfect_film": "O at 1.92, 1.92, 1.93 and 2.16 Å; nearest metal Zn at 2.80 Å", "moved_from_there_Å": 0.68, "s_electrons_gained_in_r²SCAN": 0.05, "in_the_perfect_film_in_r²SCAN": {"C_Q_MHz": 29.7, "η": 0.36}, "C_Q_MHz": {"r²SCAN": 24.8, "LAK": 25.1, "HSE06": 25.2}, "η": {"r²SCAN": 0.29, "LAK": 0.26, "HSE06": 0.29}}], "other_atoms_within_4_Å": {"columns": "the atom (and its neighbours), its distance from the defect in Å, C_Q in MHz in the perfect film in r²SCAN, the same here in r²SCAN, LAK and HSE06, and η here in r²SCAN", "rows": ["Zn 32 (4 O and 1 H, was 4 O) 1.86 20.3 6.9 6.8 7.0 0.76", "O 83 (Zn4) 2.56 1.19 -1.71 -1.60 -1.77 0.88", "Zn 68 (3 O, was 4 O) 2.75 23.9 53.3 54.3 54.1 0.28", "O 76 (InZn3) 2.90 2.76 2.67 2.49 2.76 0.80", "O 130 (Zn4) 2.98 -2.36 -2.11 -2.03 -2.18 0.48", "O 84 (InZn3) 3.08 4.90 5.71 5.34 5.96 0.22", "Zn 35 (4 O) 3.12 12.9 14.5 14.6 15.0 0.46", "O 80 (InZn3) 3.13 -2.22 -1.81 -1.72 -1.92 0.62", "O 128 (Zn4) 3.17 2.73 -1.99 -1.93 2.02 0.94", "Zn 61 (4 O) 3.28 -17.8 -18.1 -18.4 -19.1 0.73", "O 119 (Zn4) 3.30 -1.78 1.82 1.87 1.98 0.86", "In 9 (5 O) 3.42 -174 178 177 191 0.81", "O 97 (In2Zn2) 3.42 -2.34 -2.45 -2.26 -2.72 0.78", "O 113 (Zn4) 3.43 2.10 1.29 1.21 1.35 0.87", "Zn 15 (3 O, was 4 O) 3.56 -18.6 43.5 44.4 44.1 0.13", "O 85 (InZn3) 3.59 -2.61 -2.95 -2.75 -3.07 0.54", "Zn 26 (4 O) 3.73 29.3 12.5 12.5 12.5 0.62", "O 93 (Zn5) 3.92 -1.96 -1.27 -1.27 -1.31 0.80"]}, "run_times": ["r²SCAN ground state, with core levels and field gradients, in VASP, 2 runs (150 atoms): 358 to 495 s each on 16 vCPUs (AMD EPYC, Intel Xeon).", "LAK ground state, with core levels and field gradients, in VASP (150 atoms): 684 s on 16 vCPUs (AMD EPYC).", "HSE06 ground state, with core levels and field gradients, in VASP (150 atoms): 1,794 s on 16 vCPUs (Intel Xeon)."]}